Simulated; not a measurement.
{"material": "amorphous Hf₅₀Si₅₀ oxide", "family": "amorphous high-κ oxides", "design": {"base": "Hf", "second": "Si", "second_percent": 50, "third": null, "third_percent": 0, "fourth": null, "fourth_percent": 0, "nitrogen": 0}, "nominal_atomic_percent": {"Hf": 16.67, "O": 66.67, "Si": 16.67}, "method": "The learned potential PET-MAD-S 1.6 cooled 6 melts of about 102 atoms (starting temperature 4000 to 4500 K) at 89 to 98 K/ps, with its pressure corrected to DFT's, to 45% of their starting temperature, and then to 300 K in a few ps. r²SCAN+rVV10 then relaxed each glass's atoms and volume at 0 K. Springs kept the hot anions from pairing. So fast a quench leaves more disorder than a real glass has, and the composition may really crystallise or unmix. VASP then calculated the cells in r²SCAN+rVV10 at one k-point, without spin. A cell counts as relaxed if no force is over 0.15 eV/Å. A learned potential proposes how the ions follow a strain or a field, and directions in which it slides are pinned. That can leave one cell's modulus a fifth too high. The moduli are Voigt's averages, an upper bound. Neighbours are counted within 1.32 times the cation's usual distance to its three nearest anions, and their means are over the cations. The mean bond length averages each kind of bond's median. The formation energy is from the elements' crystals and molecules, whose runs had their own cutoff and k-meshes, with no correction. The electrons' responses are plain r²SCAN's. The spectrum is of independent electrons on a finer mesh, with the empty bands raised by HSE06's shift. Tauc's line is fitted where α is 30,000 to 200,000 per cm, and no gap is given where it ends well below the cells' lowest transitions. The index is at 633 nm, from ε∞ in a finite field, with that spectrum's dispersion.", "check_against_measurements": {"summary": "Against measurements on dense films and bulk glasses of oxides and oxynitrides, this method's mean error, and its root-mean-square error in a change, were: density 1% low and 5% (45 cases); Young's modulus 18% low and 21% (29 cases); index 1% high and 3% (34 cases); dielectric constant κ 3% low and 37% (76 cases); Tauc gap 13% low and 23% (31 cases, and 1 with no value). Over amorphous materials of all sorts, they were 1% high and 2% for 50 bond lengths, and 1% high and 13% for 53 coordination numbers. No formation energy or thermal conductivity was compared.", "properties": {"density": {"bar": "met", "least_change_taken_as_resolved": "12%"}, "Young's modulus": {"bar": "missed, with an error in a change of 21% (23% among films), against a bar of 11% and 64% for predicting no change", "least_change_taken_as_resolved": "26%"}, "refractive index": {"bar": "missed, with an error in a change of 4.1% among films, against a bar of 3.5% and 19% for predicting no change", "least_change_taken_as_resolved": "7%"}, "dielectric constant κ": {"bar": "missed, with an error in a change of 37% (45% among films), against a bar of 15% and 90% for predicting no change", "least_change_taken_as_resolved": "57%"}, "Tauc gap": {"bar": "missed, with an error in a change of 23%, against a bar of 9% and 39% for predicting no change", "least_change_taken_as_resolved": "26%"}, "mean bond length": {"bar": "missed, with an error in a change of 2.7% among films, against a bar of 2% and 22% for predicting no change", "least_change_taken_as_resolved": "4%"}, "mean coordination number": {"bar": "missed, with an error in a change of 13% (15% among films), against a bar of 10% and 69% for predicting no change", "least_change_taken_as_resolved": "17%"}}}, "density_g_per_cm3": {"mean": 5.676, "standard_error": 0.081, "cells": 6}, "youngs_modulus_gpa": {"mean": 101.618, "standard_error": 7.316, "cells": 6}, "refractive_index": {"mean": 1.788, "standard_error": 0.013, "cells": 4}, "static_dielectric_constant": {"mean": 9.628, "standard_error": 0.306, "cells": 4}, "tauc_gap_ev": {"mean": 5.897, "standard_error": 0.07, "cells": 4}, "mean_coordination": {"mean": 5.039, "standard_error": 0.045, "cells": 6}, "mean_bond_length_angstrom": {"mean": 1.901, "standard_error": 0.004, "cells": 6}, "formation_energy_ev_per_atom": {"mean": -3.291, "standard_error": 0.005, "cells": 6}, "reuss_lower_bound_on_youngs_modulus_gpa": 92.281, "neighbours": {"Hf": {"O": {"number": 6.029, "median_distance_angstrom": 2.084}}, "O": {"Hf": {"number": 1.507, "median_distance_angstrom": 2.084}, "Si": {"number": 1.012, "median_distance_angstrom": 1.628}}, "Si": {"O": {"number": 4.049, "median_distance_angstrom": 1.628}}}, "spectrum": {"note": "Near and below the gap it includes the defect states that so fast a quench leaves.", "photon_energy_ev": [4.9, 5.4, 5.9, 6.4, 6.9, 7.4, 7.9, 8.4, 8.9], "epsilon_2": [0.0, 0.003, 0.037, 0.221, 0.69, 1.671, 2.582, 3.109, 3.172]}, "notes_on_the_results": {"remarks": ["HSE06's highest filled and lowest empty levels at Γ, which may be a defect's, lie 5.12, 5.89, 5.72, 5.84 eV apart in the cells. It puts the six levels on each side of the gap 1.15 eV further apart, on average, than r²SCAN does.", "Tauc's line is fitted to the cells' mean r²SCAN spectrum of independent electrons, raised by that much, where α is 30,000 to 200,000 cm⁻¹. α first reaches 10,000 cm⁻¹ at 6.05 eV and 100,000 cm⁻¹ at 6.90 eV.", "The cells' own indices are 1.804, 1.775, 1.758, 1.815, and those cells' mean density is 5.722 g/cm³."]}, "run_times": ["melt and quench on the learned potential PET-MAD-S 1.6 (with VASP's single points, to correct its pressure), 6 runs (102 atoms): 4,829 to 7,569 s each on 4 vCPUs (AMD EPYC, Intel Xeon).", "r²SCAN+rVV10 relaxation in VASP, 6 runs (102 atoms): 262 to 833 s each on 16 vCPUs (AMD EPYC, Intel Xeon).", "r²SCAN response to a field in VASP, 4 runs (102 atoms): 853 to 3,850 s each on 16 vCPUs (AMD EPYC, Intel Xeon).", "r²SCAN+rVV10 force constants in VASP, 4 runs (102 atoms): 525 to 1,025 s each on 16 vCPUs (AMD EPYC).", "r²SCAN+rVV10 elastic constants in VASP, 6 runs (102 atoms): 899 to 1,337 s each on 16 vCPUs (AMD EPYC, Intel Xeon).", "HSE06 levels in VASP, 4 runs (102 atoms): 118 to 274 s each on 16 vCPUs (AMD EPYC, Intel Xeon).", "r²SCAN optical spectrum in VASP, 4 runs (102 atoms): 418 to 802 s each on 16 vCPUs (AMD EPYC, Intel Xeon)."]}